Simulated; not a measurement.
{"formula": "HfFeC", "space_group": "P-62m", "property": "electric field gradients and quadrupole couplings", "method": {"name": "r²SCAN", "program": "dft", "known_error": "In our tests on 74 crystals, none a known magnet or with a U, 83 quadrupole couplings lay typically 10% from the measured ones, but small ones can be far off, and in four salts with nearly degenerate d orbitals Fe's Mössbauer splittings were mostly 1.6 to 3 times too large."}, "notes": ["The gradients are for atoms at rest. Vzz is the tensor's principal value of largest size. A coupling is the size of eQVzz/h, for the isotope's tabulated quadrupole moment Q (Stone, IAEA, INDC(NDS)-0833, 2021). A site's number counts its element's sites in the structure's order.", "Spin–orbit coupling is left out, which can move the gradients at and beside Hf. In our tests it moved some heavy elements' by next to nothing, and Bi's in Bi₂Se₃ by over half.", "The remaining notes are on the crystal's structure and ground state.", "A non-collinear magnetic order, of which none was calculated, may be lower.", "r²SCAN can give a metal moments that are too large, or that the real one lacks, and can choose the wrong order."], "caution": "Some of these results are doubtful; see the notes after them.", "structure": {"cell": {"a": 6.057, "c": 3.162}, "sites": [["Hf", "3f", 0.4085, 0, 0], ["Fe", "3g", 0.763, 0, 0.5], ["C", "1a", 0, 0, 0], ["C", "2d", "1/3", "2/3", 0.5]], "relaxed_in": "r²SCAN", "starting_structure": "a guess, made by putting other elements into a known structure and scaling its cell"}, "values": {"sites": {"Hf": {"Vzz_1e21_V_per_m2": -2.33, "asymmetry": 0.47, "Vzz_axis": "along c", "isotope": "177Hf", "quadrupole_coupling_size_MHz": 190, "highest_NQR_line_MHz": 39.8}, "Fe": {"Vzz_1e21_V_per_m2": -2.99, "asymmetry": 0.34}, "C1": {"Vzz_1e21_V_per_m2": 0.13, "asymmetry": 0.84}, "C2": {"Vzz_1e21_V_per_m2": -2.11, "asymmetry": 0.05}}}, "ground_state": {"method": "r²SCAN", "program": "dft", "energy_above_hull_meV_per_atom": 445, "magnetic_order": "ferrimagnetic", "kind_of_order_is_decided_in_this_method": false}, "notes_on_the_results": {"notes": ["At Fe, C1 and C2, a coarser mesh of k-points may change the gradient by up to a quarter, or by 0.04 × 10²¹ V/m² where it is small.", "The gradients are those of the magnetic state, whose order, uneven filling of the orbitals or slight distortion can give a site a gradient or an asymmetry that the structure's symmetry forbids. Where it makes a site's atoms differ, the largest is given. Vzz runs from −2.33 to −1.48 at Hf and from −2.99 to +1.09 at Fe. An NQR line leaves out the hyperfine field of that order, which would split it.", "Where the asymmetry is near 1, Vzz's sign and axis say little.", "The remaining notes are on the crystal's structure and ground state.", "The magnetic order is undecided, since the lowest states are too close to rank with confidence.", "In its magnetic order, a distortion strains the crystal by up to 0.3% and shifts atoms by up to 0.02 Å, which is averaged out in the structure that is given."]}, "run_times": {"this_property": ["r²SCAN single point with electric field gradients, 2 runs (9 atoms, spin-polarised): 86 s (1,836 k-points) and 4.4 min (4,104 k-points) on 16 vCPUs (AMD EPYC)."]}}